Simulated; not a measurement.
{"material": "Ta3Be2", "structure_type": "space group P4/mbm", "space_group": "P4/mbm (127)", "method": "Plane-wave PAW DFT, on a perfect, fully ordered crystal. r²SCAN, PBEsol and RPBE each relaxed it at 0 K within its space group, and searched its primitive cell for a lower electronic or magnetic state. Each keeps its own lattice. The main method is r²SCAN, whose lattice and moments any further method takes, with no such search. Spin–orbit coupling is left out unless it's named. Each film or square line is a flawless single crystal at 295 K, with the bulk's bands, and with walls that are assumed to scatter every electron diffusely. Grain boundaries, liners, surface states and confinement are left out, so the narrowest widths only show that model's limit. It's solved in the relaxation-time approximation, in which each state takes the transport time of the nearest patch of the Fermi surface in the bulk's full Boltzmann solution for scattering by phonons. A mean is over 192 evenly spread orientations, as for long grains in series.", "lab_check": "This model passed its lab check on elemental metals' films. With diffuse faces the main method differed from 16 measured rises in resistivity of thin single-crystal films, of 6 elemental metals and nearly all from one laboratory, by 39% on average (12 too low), where our limit for passing is 50%, and gave about half of the one magnet's. It differed from 12 less certain values by a factor of 1.5 on average. An earlier study of this model missed a stricter limit on more films. Lines are unchecked. No compound has a firm check.", "conventional_cell_by_method": {"r²SCAN": {"a_A": 6.4956, "c_A": 3.3338}, "PBEsol": {"a_A": 6.446, "c_A": 3.3225}, "RPBE": {"a_A": 6.5515, "c_A": 3.3696}}, "primitive_cell_in_r²SCAN": {"vectors_A": [[6.4956, 0.0, 0.0], [0.0, 6.4956, 0.0], [0.0, 0.0, 3.3338]], "fractional_sites": [["Ta", 0.0, 0.0, 0.0], ["Ta", 0.5, 0.5, 0.0], ["Ta", 0.1788, 0.6788, 0.5], ["Ta", 0.8212, 0.3212, 0.5], ["Ta", 0.3212, 0.1788, 0.5], ["Ta", 0.6788, 0.8212, 0.5], ["Be", 0.3858, 0.8858, 0.0], ["Be", 0.6142, 0.1142, 0.0], ["Be", 0.1142, 0.3858, 0.0], ["Be", 0.8858, 0.6142, 0.0]]}, "doubts": ["Some of these results are doubtful; see the notes after them."], "largest_difference_from_a_fuller_solution_on_the_Cartesian_axes_at_5_to_20_nm_percent": {"r²SCAN": 1.2, "PBEsol": 0.7, "RPBE": 0.9, "r²SCAN with spin–orbit coupling": 1.1}, "widths_nm": [2, 3, 4, 5, 7, 10, 15, 20, 30, 50], "mean_resistivity_uohm_cm": {"r²SCAN": {"bulk": 32.7, "film": [57.6, 49.5, 45.3, 42.7, 39.7, 37.4, 35.8, 35.0, 34.2, 33.6], "line": [83.1, 66.1, 57.5, 52.4, 46.5, 42.1, 38.8, 37.2, 35.6, 34.4]}, "PBEsol": {"bulk": 34.7, "film": [58.9, 51.0, 46.8, 44.3, 41.4, 39.3, 37.6, 36.9, 36.1, 35.5], "line": [83.2, 66.8, 58.6, 53.6, 47.9, 43.7, 40.6, 39.0, 37.5, 36.4]}, "RPBE": {"bulk": 34.3, "film": [59.6, 51.3, 47.0, 44.4, 41.3, 39.1, 37.4, 36.6, 35.8, 35.1], "line": [85.4, 68.2, 59.4, 54.2, 48.2, 43.8, 40.4, 38.8, 37.2, 36.0]}, "r²SCAN with spin–orbit coupling": {"bulk": 37.0, "film": [62.7, 54.2, 49.8, 47.1, 44.1, 41.8, 40.1, 39.3, 38.5, 37.9], "line": [88.8, 71.2, 62.3, 57.0, 51.0, 46.5, 43.2, 41.5, 40.0, 38.8]}}, "least_and_most_of_the_orientations_tried_in_r²SCAN_uohm_cm": {"film": {"5 nm": [26.2, 52.1], "10 nm": [23.7, 44.9], "20 nm": [22.5, 41.4]}, "line": {"5 nm": [31.1, 65.4], "10 nm": [26.1, 51.2], "20 nm": [23.6, 44.4]}}, "by_top_face_in_r²SCAN_uohm_cm": {"(001), with the current along [100]": {"film": {"5 nm": 50.6, "10 nm": 44.3, "20 nm": 41.2}, "line": {"5 nm": 65.0, "10 nm": 51.0, "20 nm": 44.3}}, "(001), with the current at right angles to [100]": {"film": {"5 nm": 50.6, "10 nm": 44.3, "20 nm": 41.2}, "line": {"5 nm": 65.0, "10 nm": 51.0, "20 nm": 44.3}}, "(100), with the current along [001]": {"film": {"5 nm": 26.6, "10 nm": 23.9, "20 nm": 22.6}, "line": {"5 nm": 31.2, "10 nm": 26.2, "20 nm": 23.7}}, "(100), with the current at right angles to [001]": {"film": {"5 nm": 52.1, "10 nm": 44.9, "20 nm": 41.4}, "line": {"5 nm": 65.0, "10 nm": 51.0, "20 nm": 44.3}}, "(110), with the current along [001]": {"film": {"5 nm": 26.2, "10 nm": 23.7, "20 nm": 22.5}, "line": {"5 nm": 31.1, "10 nm": 26.1, "20 nm": 23.6}}, "(110), with the current at right angles to [001]": {"film": {"5 nm": 45.9, "10 nm": 42.0, "20 nm": 40.1}, "line": {"5 nm": 58.0, "10 nm": 47.8, "20 nm": 42.9}}, "(101), with the current along [010]": {"film": {"5 nm": 52.0, "10 nm": 44.8, "20 nm": 41.4}, "line": {"5 nm": 65.4, "10 nm": 51.2, "20 nm": 44.4}}, "(101), with the current at right angles to [010]": {"film": {"5 nm": 47.0, "10 nm": 40.6, "20 nm": 37.5}, "line": {"5 nm": 58.5, "10 nm": 46.1, "20 nm": 40.2}}, "(111), with the current along [10-1]": {"film": {"5 nm": 46.6, "10 nm": 40.4, "20 nm": 37.5}, "line": {"5 nm": 58.5, "10 nm": 46.1, "20 nm": 40.2}}, "(111), with the current at right angles to [10-1]": {"film": {"5 nm": 47.7, "10 nm": 41.6, "20 nm": 38.7}, "line": {"5 nm": 60.3, "10 nm": 47.5, "20 nm": 41.5}}}, "mean_resistivity_of_a_10_nm_line": {"range_across_methods_as_percent_of_their_mean": 10.0, "over_copper's_in_the_same_functional": {"r²SCAN": 5.18, "PBEsol": 5.45, "RPBE": 5.05, "r²SCAN with spin–orbit coupling": 5.73}}, "mean_resistivity_of_a_5_nm_line": {"range_across_methods_as_percent_of_their_mean": 8.6, "over_copper's_in_the_same_functional": {"r²SCAN": 3.61, "PBEsol": 3.73, "RPBE": 3.51, "r²SCAN with spin–orbit coupling": 3.93}}, "notes_on_the_results": {"doubts": ["In r²SCAN, PBEsol, RPBE and r²SCAN with spin–orbit coupling the program warned that its phonons hadn't converged with their meshes."]}, "run_times": ["r²SCAN relaxation of the crystal, with a search for lower electronic states, in the DFT code (10 atoms): 148 s on 32 vCPUs (AMD EPYC).", "PBEsol relaxation of the crystal, with a search for lower electronic states, in the DFT code (10 atoms): 94 s on 32 vCPUs (Intel Xeon).", "RPBE relaxation of the crystal, with a search for lower electronic states, in the DFT code (10 atoms): 70 s on 32 vCPUs (Intel Xeon).", "r²SCAN phonons and phonon-limited resistivity, in the DFT code (10 atoms): 109 s on one H100.", "PBEsol phonons and phonon-limited resistivity, in the DFT code (10 atoms): 106 s on one H100.", "RPBE phonons and phonon-limited resistivity, in the DFT code (10 atoms): 909 s on 32 vCPUs (Intel Xeon).", "r²SCAN with spin–orbit coupling phonons and phonon-limited resistivity, in the DFT code (10 atoms): 11,239 s on 32 vCPUs (AMD EPYC)."]}